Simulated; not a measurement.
{"formula": "Pb3SnTe4", "space_group": "P4/mmm", "property": "large polarons", "method": {"name": "r²SCAN+rVV10, by Fröhlich's model and Feynman's solution of it, from the band masses, the Born charges and the vibrations at Γ, with the response to a field in r²SCAN", "program": "dft", "known_error": "In our tests on six simple semiconductors and halides, the electrons' coupling lay within 20% of the value that follows from measurements in five (listed by Devreese, arXiv:cond-mat/0004497) and was half of it in CuCl (whose measured phonon we took from memory), and holes, edges of d or f bands and compounds of Pb, Bi or Po weren't tested."}, "notes": ["Spin–orbit coupling is left out. Where the edge is made of the p, d or f levels of Pb or Sn or Te, it can change a mass severalfold, and the other values change with the mass.", "Masses are in electron masses, at the polar phonons' energy from each band edge, and α is the Fröhlich coupling. The model leaves out short-range forces, which can trap a carrier whatever its α.", "The remaining notes are on the crystal's structure and ground state.", "Without spin–orbit coupling, the gap in r²SCAN+rVV10 of a compound of Pb, Bi or Po can be far wider than the real one, as it is in PbTe and Bi₂Te₃.", "With spin–orbit coupling a gap in r²SCAN+rVV10 is usually too narrow, so it needn't be nearer the real one than the gap without."], "caution": "Some of these results are doubtful; see the notes after them.", "structure": {"cell": {"a": 4.563, "c": 12.904}, "sites": [["Pb", "1a", 0, 0, 0], ["Pb", "2h", 0.5, 0.5, 0.2508], ["Sn", "1b", 0, 0, 0.5], ["Te", "1c", 0.5, 0.5, 0], ["Te", "1d", 0.5, 0.5, 0.5], ["Te", "2g", 0, 0, 0.2534]], "relaxed_in": "r²SCAN+rVV10", "starting_structure": "a calculated one from the Materials Project"}, "values": {"electron_frohlich_coupling": null, "electron_polaron_binding_meV": null, "electron_polaron_mass_m_e": null, "hole_frohlich_coupling": null, "hole_polaron_binding_meV": null, "hole_polaron_mass_m_e": null, "mean_longitudinal_polar_phonon_meV": null}, "ground_state": {"method": "r²SCAN+rVV10", "program": "dft", "energy_above_hull_meV_per_atom": 5, "magnetic_order": "none"}, "notes_on_the_results": {"notes": ["A vibration at Γ is imaginary, at 40i cm⁻¹, so the crystal would distort. That vibration's kinetic energy is 56% Sn and 42% Te.", "ε∞ is 28.24. What follows is for the undistorted crystal, and leaves out any vibration that stays imaginary with the long wave's own field. By the others, 1/ε∞ − 1/ε₀, as a mean over directions, is 0.0405, which is over 1/ε∞, as it can be only in an unstable crystal. The longitudinal polar modes that screen most lie between 5 and 15 meV. Of all this, only ε∞ counts as a value.", "Electrons, at X: the conductivity mass is 0.14, and α uses ⟨√m⟩² = 0.15, over 2 bands. Summed over the polar modes, α is 0.54, and with a mean phonon of 12 meV the length √(ħ/2mω) is 46.8 Å. The polaron is bound by 6.4 meV, and its mass is 0.15. None of these numbers for the electrons counts as a value, since the crystal would distort.", "Holes, at X: the conductivity mass is 0.074, and α uses ⟨√m⟩² = 0.077. Summed over the polar modes, α is 0.39, and with a mean phonon of 12 meV the length √(ħ/2mω) is 64.7 Å. The polaron is bound by 4.7 meV, and its mass is 0.079. None of these numbers for the holes counts as a value, since the crystal would distort.", "With so narrow a calculated gap, ε∞ and a light band's mass can be far off, and the polarons' values with them."]}, "run_times": {"this_property": ["r²SCAN+rVV10 finite-difference Γ-point phonons with their ground state (8 atoms, 128 k-points): 39 s on 16 vCPUs (AMD EPYC).", "r²SCAN DFPT permittivity and Born charges with their ground state (8 atoms, 128 k-points, 1,024-point k-mesh for the density and further k-points of its own for the field's response): 58 s on 16 vCPUs (AMD EPYC).", "r²SCAN+rVV10 single point with band energies (8 atoms, 100 k-points, bands at 56 k-points): 22 s on 4 vCPUs (AMD EPYC).", "Together these used 27 vCPU-minutes."]}}